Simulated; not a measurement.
{"formula": "Zn2Si2As3P", "space_group": "C2", "property": "doping limits", "method": {"name": "r²SCAN supercells of the charged native defects, at one k-point, corrected for their size, and set against HSE06's band edges", "program": "VASP 6.6.1, with our DFT code for the band edges and the permittivity, and pydefect 0.10.1 for the correction", "known_error": "Where two crystals' limits differed by 0.75 eV or more, the one with the lower value had reached the higher measured carrier density in 26 of 26 p-type pairs, mostly against three oxides, and 36 of 47 n-type ones, and in wide gaps the limits can be too hopeful by 0.7 eV or more."}, "notes": ["The limits are from vacancies of Zn, Si, As and P; interstitial Zn, Si, As and P; the antisites P on Zn, P on Si, As on Zn, As on Si, Zn on P, Zn on As, Si on Zn, Zn on Si, Si on P and Si on As. Net charges are in brackets, with any spin. With its electrons paired, each is taken at its usual charges, or, if it has none, at growing charges of both signs, up to one that is too great for it, and beyond 4 only as far as its ions' full charges lead. Unpaired electrons are tried where one of those states has a level for them. A listed state needn't be the defect's stable one anywhere in the gap, and at a high charge may include carriers that the host traps beside it. The supercell has 48 atoms, and its images lie 10.3 Å apart. There, at one mean-value k-point, away from Γ, VASP relaxed 138 defect structures with PBEsol, and then, with r²SCAN, each defect's best at each charge that it held. A relaxation stops, often at its first step in the second functional, once it is predicted to gain under 4 meV more in the first or 8 meV in the second, and that gain is counted. One that runs out of steps may have up to 50 meV left. The size correction (after Kumagai and Oba) uses a static permittivity of 12.2 to 12.3 by axis.", "A limit is the Fermi level at which the first of these native defects costs nothing, and says nothing of whether a dopant dissolves or is shallow.", "The remaining notes are on the crystal's structure and ground state.", "The gap in r²SCAN is typically 20 to 30% too narrow, by our tests."], "structure": {"cell": {"a": 12.112, "b": 5.557, "c": 5.537, "beta": 116.85}, "sites": [["Zn", "4c", 0.1212, 0, 0.8621], ["Si", "4c", 0.1232, 0.514, 0.3786], ["As", "2a", 0, 0.2726, 0], ["As", "4c", 0.2499, 0.7599, 0.2611], ["P", "2b", 0, 0.74, 0.5]], "relaxed_in": "r²SCAN", "starting_structure": "a calculated one from the Materials Project"}, "values": {"host_band_gap_eV": 1.79, "p_type_limit_above_valence_band_eV": -0.29, "n_type_limit_below_conduction_band_eV": 0.34, "growth_for_these_limits": "the best for each doping"}, "ground_state": {"method": "r²SCAN", "program": "our DFT code", "energy_above_hull_meV_per_atom": 4, "magnetic_order": "none"}, "notes_on_the_results": {"notes": ["Aligned by the mean electrostatic potential, HSE06's valence-band top lies 0.24 eV below r²SCAN's, and its conduction-band bottom 0.12 eV above r²SCAN's, whose gap is 1.43 eV with the supercell's settings. The chemical potentials are bounded by the crystal's competing phases, calculated in our DFT code with r²SCAN at 0 K. Any lower form of its own formula is ignored. These energies put the crystal 4 meV per atom above its competing phases of other formulas, which is within the functional's error, so it is taken as level with them, which narrows the chemical potentials' range or fixes them.", "p-type limit: −0.29 eV, counted from the valence-band top into the gap, and so inside the band. Only with the Fermi level there would Si on Zn (2+) cost nothing. By HSE06's edges that is too near the edge to tell whether p-type doping is hindered. This is with chemical potentials, counted from the elements at 0 K, of −0.22 eV for Zn, −0.45 eV for Si, −0.23 eV for As and −0.48 eV for P, in equilibrium with solid ZnSiAs₂ from the Materials Project, solid ZnSiP₂ from the Materials Project, solid Zn₃As₂ from the Materials Project and solid ZnAs₂ from the Materials Project.", "In that growth, with the Fermi level at the valence-band top, the formation energies, in the order in which the donors would pin it, are 0.58 eV for Si on Zn (2+), 0.37 eV for As on Si (+), 0.50 eV for P on Si (+), 1.11 eV for interstitial Zn (2+), 1.86 eV for As on Zn (3+), 2.22 eV for Zn on P (3+), 2.24 eV for P on Zn (3+), 1.68 eV for As on Zn (2+, spin 1/2), 2.62 eV for Zn on As (3+), 1.85 eV for Zn on P (2+, spin 1/2), 2.00 eV for Zn on As (2+, spin 1/2), 4.37 eV for interstitial Si (4+), 3.34 eV for interstitial As (3+), 2.23 eV for P on Zn (2+, spin 1/2), 3.68 eV for interstitial P (3+), 3.85 eV for interstitial Si (3+, spin 1/2), 2.99 eV for interstitial Si (2+), 1.52 eV for Zn on As (+), 3.07 eV for interstitial As (2+, spin 1/2), 3.26 eV for interstitial P (2+, spin 1/2), 1.70 eV for Zn on P (+), 1.72 eV for Si on Zn (+, spin 1/2), 1.95 eV for As on Zn (+), 1.95 eV for the P vacancy (+), 2.17 eV for the As vacancy (+), 2.18 eV for interstitial Zn (+, spin 1/2), 2.62 eV for P on Zn (+), 3.06 eV for interstitial As (+), 3.10 eV for interstitial P (+) and 4.06 eV for interstitial Si (+, spin 1/2). Where a defect costs more at a greater charge, by these energies it never takes that charge with the Fermi level in the gap. Si on Zn (2+) has 1 P at 2.33 Å and 3 As at 2.40 Å, where Zn had 1 P at 2.37 Å and 3 As at 2.45 Å.", "n-type limit: 0.34 eV, counted from the conduction-band bottom into the gap. With the Fermi level there, Zn on Si (2−) costs nothing. This is with chemical potentials, counted from the elements at 0 K, of −0.78 eV for Zn, −0.16 eV for Si, −0.09 eV for As and −0.34 eV for P, in equilibrium with solid ZnSiAs₂ from the Materials Project, solid ZnSiP₂ from the Materials Project, solid SiAs (structure by analogy) and solid SiAs₂ from the Materials Project. The limit depends on how stable solid SiAs really is, for which only a predicted structure was used.", "In that growth, with the Fermi level at the conduction-band bottom, the formation energies, in the order in which the acceptors would pin it, are −0.67 eV for Zn on Si (2−), −0.58 eV for the Zn vacancy (2−), 0.77 eV for the Si vacancy (4−), 0.88 eV for the Si vacancy (3−, spin 1/2), 0.32 eV for Si on As (−), 0.35 eV for Si on P (−), 1.53 eV for the P vacancy (2−, spin 1/2), 2.30 eV for the P vacancy (3−), 3.08 eV for the As vacancy (4−, spin 1/2), 2.32 eV for the As vacancy (3−), 0.78 eV for the Zn vacancy (−, spin 1/2), 2.84 eV for Zn on As (3−), 3.06 eV for Zn on P (3−), 2.10 eV for the As vacancy (2−, spin 1/2), 2.22 eV for Zn on As (2−, spin 1/2), 2.36 eV for Zn on P (2−, spin 1/2), 5.36 eV for interstitial As (4−, spin 1/2), 4.38 eV for interstitial P (3−), 4.84 eV for interstitial As (3−), 1.87 eV for the P vacancy (−), 3.91 eV for interstitial As (2−, spin 1/2), 4.05 eV for interstitial P (2−, spin 1/2), 2.12 eV for the As vacancy (−), 2.22 eV for Zn on As (−), 2.31 eV for Zn on P (−), 2.72 eV for interstitial P (−) and 3.01 eV for interstitial As (−). Where a defect costs more at a greater charge, by these energies it never takes that charge with the Fermi level in the gap. Zn on Si (2−) has 1 P at 2.32 Å and 3 As at 2.41 Å, where Si had 1 P at 2.27 Å and 3 As at 2.36 Å.", "The P vacancy (3+), the P vacancy (2+), the As vacancy (3+), the As vacancy (2+), Zn on P (5+), Zn on P (4+), Zn on As (5+) and Zn on As (4+) are left out, since each doesn't hold that charge here, and takes electrons from the valence band or from distant atoms. Whether a defect holds a charge was tested only in PBEsol or r²SCAN, so a state that is left out might be held with the Fermi level between r²SCAN's band edge and HSE06's. The p-type limit lies beyond r²SCAN's own band edge, so such a state could pin the Fermi level sooner. A hole or an electron in a wide orbital that is made of a band's own states is taken to move with that band's edge from r²SCAN to HSE06. The formation energies above include that change, which is 0.49 eV for interstitial Si (4+), 0.24 eV for interstitial Si (3+, spin 1/2), 0.49 eV for Zn on P (3+), 0.24 eV for Zn on P (2+, spin 1/2), 0.49 eV for Zn on As (3+), 0.24 eV for Zn on As (2+, spin 1/2), 0.24 eV for the Zn vacancy (−, spin 1/2), 0.12 eV for interstitial As (4−, spin 1/2), 0.23 eV for Zn on P (3−) and 0.23 eV for Zn on As (3−)."]}, "run_times": {"this_property": ["Our DFT code, r²SCAN single point (8 atoms, 60 k-points): 9 s on 4 vCPUs (AMD EPYC).", "Our DFT code, HSE06 single point with band energies (8 atoms, 5×5×5 k-mesh, bands at 3 k-points): 1.8 min on 16 vCPUs (AMD EPYC).", "Our DFT code, r²SCAN single point with band energies (8 atoms, 135 k-points, bands at 4 k-points): 13 s on 4 vCPUs (AMD EPYC).", "Our DFT code, r²SCAN DFPT Γ-point phonons, permittivity and Born charges with their ground state (8 atoms, 128 k-points, 9×9×9 k-mesh for the density and further k-points of its own for the field's response): 88 s on 16 vCPUs (AMD EPYC).", "pydefect, finite-size charge corrections, 197 runs: 1 to 3 s each on 4 vCPUs, summing to 6.5 min.", "Its runs, timed or not, include those on the perfect crystal, and any on an element, but not those behind its hull of competing phases."]}}